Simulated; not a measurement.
{"subject": "InP with Al on 6.25% of the In sites (1.2×10²¹ cm⁻³)", "series": ["Dopants on 6.25% of the In sites of InP (1.2×10²¹ cm⁻³)", "Al on In in InP"], "host": {"name": "InP", "space_group": "F-43m", "conventional_vectors_ang": {"a": [5.886, 0.0, 0.0], "b": [0.0, 5.886, 0.0], "c": [0.0, 0.0, 5.886]}, "about": "Its lattice was relaxed beforehand in our DFT code, with r²SCAN+rVV10.", "conduction_edge_at": "Γ", "valence_edge_at": "Γ"}, "cell": {"about": "One neutral dopant in a periodic cell with the undoped lattice, so the dopants form an ordered array, all of them substitutional, with no pairs, clusters or compensating defects. It doesn't show whether so much can be dissolved, or how much of it would be active in a real sample. In particular, one neutral dopant can't form a negative DX centre by taking another's electron.", "formula": "In15P16Al", "nearest_dopants_apart_ang": 10.2, "vectors_ang": [[-5.886, 5.886, 5.886], [5.886, -5.886, 5.886], [5.886, 5.886, -5.886]]}, "structure": {"method": "r²SCAN in VASP 6.6.1 (our patched build), on a k-mesh of 3×3×3, through Γ, with our own optimiser. PBEsol first relaxed 6 starts with no symmetry in a cell of 64 atoms: the dopant on its site, with its neighbours moved out or in, with a bond broken in either of two ways, and shaken. r²SCAN then relaxed the lowest few there, each with the symmetry that it nearly had, and the best once more with no symmetry and a bond stretched. The lowest, and up to three others that might be lower at this concentration, were then relaxed in this cell. A form with less symmetry is taken only if it's lower by about 0.03 eV. In r²SCAN, a dopant whose valence differs from the replaced atom's began with a moment, and unless one is given lost it, or was lower without it. A hybrid's own relaxation, which wasn't run, might trap a carrier that this leaves free.", "site": "In site, beside 4 P", "point_group": "-43m", "keeps_the_site's_symmetry": true, "dopant's_move_ang": 0.0, "bonds_ang": ["P 2.399", "P 2.399", "P 2.399", "P 2.399"], "the_replaced_atom's_bonds_ang": ["P 2.549", "P 2.549", "P 2.549", "P 2.549"], "atoms_near_the_dopant_ang": ["Al 0.000 0.000 0.000", "P 1.385 -1.385 -1.385", "P -1.385 1.385 -1.385", "P -1.385 -1.385 1.385", "P 1.385 1.385 1.385", "In 0.003 -2.915 2.915", "In 0.003 2.915 -2.915", "In -2.915 0.003 2.915", "In -2.915 2.915 0.003", "In -0.004 -2.915 -2.915", "In 2.915 0.003 -2.915", "In 2.915 -2.915 0.003", "In -2.915 -0.004 -2.915", "In -2.915 -2.915 -0.004", "In 2.915 2.915 -0.003", "In 2.915 -0.003 2.915", "In -0.003 2.915 2.915"]}, "lattice_strain": {"method": "r²SCAN in VASP 6.6.1 (our patched build): the doped cell's stress, less the undoped cell's and corrected for the plane waves' cutoff and the forces left on its atoms, over the host's stiffness. This is the strain that would free the cell, to first order, averaged over the dopant's orientations. It includes the free carriers' own effect. The bands below are at the undoped lattice, and the gap's further change is the undoped host's under this strain, in r²SCAN.", "known_error": "Against measured lattices, for 17 dopants in Si, Ge, diamond, GaAs, GaSb and two oxides, the median error in the strain over the dopants' density was 0.25 Å³, or 9%, with every sign right, which passed our check. In those oxides, Nb's in SrTiO₃ was 1% too large, and Sn's in In₂O₃ 37% too small. It has no layered host.", "mean_linear_strain_percent": -0.485, "linear_strain_over_the_dopants'_density_ang3": -3.95, "gap's_further_change_eV": 0.085}, "bands": {"method": "Each method is a self-consistent run in VASP 6.6.1 (our patched build) on the structure above, with a Gaussian smearing of 0.08 eV and no spin–orbit coupling. Our own script unfolds its orbitals by projecting them on the host's Bloch states. A doped cell's band edge is where most of the weight of the host's edge state has gone, so the dopant's own states may lie in the gap beyond it. Where the dopant splits degenerate states, an edge or valley is the mean of those that fold onto one k-point of the cell. Changes are from the same cell with no dopant, and an edge's own shift is against the mean potential at the cores of the host's atoms beyond the dopant's neighbours. A share on an atom is that of the weight within all the atoms' spheres. Carriers count as free where over half of their orbital (or 35%, if that gives a whole number of them) lies on the host's few states nearest the edge, or nearly all on its nearest dozen, and the edge itself holds some. Two filled orbitals that share one such state evenly count as one. The plane waves reach 330 eV, with the PAW files Al_GW, In_d_GW and P_GW. The array folds host states near the conduction edge onto each other, and the dopant's self-consistent potential mixes them. The scattering potential is the root-mean-square matrix element between those that first become nearly level, about 0.81 eV from the edge and 1.07 Å⁻¹ apart, times the cell's volume. Where a second band is nearly level at the same wavevector, the mean includes the element with it too, which may be zero by symmetry. In the Born approximation the rate of scattering between them goes as its square. It isn't a mobility, and says nothing of scattering between other states. It's left out where the dopant mixes them strongly with further levels.", "known_error": "For 11 isovalent dopants in tetrahedral hosts and In₂O₃, HSE06's change of gap, with the lattice free, always had the measured sign, and a median error of 0.02 eV, or 18% (15 to 34% in the meta-GGAs). It missed our check on the differences between one host's dopants. In our tests on F in ZnO and Al in Si, a cutoff of 620 eV with finer grids moved the meta-GGAs' change of gap, Fermi level and mass by at most 1%. For Al in 54 atoms of Si, a finer k-mesh moved HSE06's by 3%, 1% and under 1%. The array's shape matters. For 147 dopants in two shapes of cell, scaled to one concentration, r²SCAN's change of gap differed by a median of 0.012 eV (28% of it), and for one in ten by over 0.04 eV, or more than its own size. ", "HSE06, a screened hybrid": {"k_mesh": "2×2×2, shifted off Γ", "spin": "It was run without spin.", "outcome": "It gives no free carriers.", "undoped_gap_eV": 1.389, "gap_change_eV": 0.059, "conduction_edge": {"shift_eV": 0.014, "weight_kept_percent": 100, "on_the_dopant_percent": 1.7}, "valence_edge": {"shift_eV": -0.044, "weight_kept_percent": 97, "on_the_dopant_percent": 0.6}, "gap_between_the_cell's_filled_and_empty_bands_at_the_k_points_run_eV": 1.448, "conduction_band_at_the_level_that_one_electron_for_each_dopant_would_reach": {"slope_over_the_undoped_band's": 0.98, "at_each_pair_of_k_points": [0.99, 0.98, 0.98, 0.98], "with_only_the_seven_nearest_put_down_to_the_array": 0.98, "with_the_array's_own_slowing": 0.97, "weight_kept_percent": 97, "on_the_dopant_percent": 1.8, "mostly_in_its_shell": "s", "on_the_replaced_atom_when_undoped_percent": 3.5}, "scattering_potential_for_electrons_eV_ang3": 11.0}, "r²SCAN, a meta-GGA": {"k_mesh": "6×6×6, shifted off Γ", "spin": "It was run without spin.", "outcome": "It gives no free carriers.", "gap_change_eV": 0.064, "conduction_edge": {"shift_eV": 0.019, "weight_kept_percent": 100, "on_the_dopant_percent": 1.5}, "valence_edge": {"shift_eV": -0.045, "weight_kept_percent": 97, "on_the_dopant_percent": 0.6}, "gap_between_the_cell's_filled_and_empty_bands_at_the_k_points_run_eV": 1.14, "conduction_band_at_the_level_that_one_electron_for_each_dopant_would_reach": {"slope_over_the_undoped_band's": 0.98, "at_each_pair_of_k_points": [0.99, 0.98, 0.98, 0.98], "with_only_the_seven_nearest_put_down_to_the_array": 0.97, "with_the_array's_own_slowing": 0.96, "weight_kept_percent": 97, "on_the_dopant_percent": 1.6, "mostly_in_its_shell": "s", "on_the_replaced_atom_when_undoped_percent": 3.7}, "scattering_potential_for_electrons_eV_ang3": 14.0}, "TASK, a meta-GGA made for band gaps": {"k_mesh": "6×6×6, shifted off Γ", "spin": "It was run without spin.", "outcome": "It gives no free carriers.", "gap_change_eV": 0.078, "conduction_edge": {"shift_eV": 0.029, "weight_kept_percent": 100, "on_the_dopant_percent": 1.3}, "valence_edge": {"shift_eV": -0.049, "weight_kept_percent": 97, "on_the_dopant_percent": 0.6}, "gap_between_the_cell's_filled_and_empty_bands_at_the_k_points_run_eV": 1.892, "conduction_band_at_the_level_that_one_electron_for_each_dopant_would_reach": {"slope_over_the_undoped_band's": 0.97, "at_each_pair_of_k_points": [0.95, 0.98, 0.98, 0.97], "with_only_the_seven_nearest_put_down_to_the_array": 0.96, "with_the_array's_own_slowing": 0.94, "weight_kept_percent": 95, "on_the_dopant_percent": 1.3, "mostly_in_its_shell": "s", "on_the_replaced_atom_when_undoped_percent": 3.3}, "scattering_potential_for_electrons_eV_ang3": 28.0}, "LAK, a meta-GGA made for gaps and bonding": {"k_mesh": "6×6×6, shifted off Γ", "spin": "It was run without spin.", "outcome": "It gives no free carriers.", "gap_change_eV": 0.051, "conduction_edge": {"shift_eV": 0.01, "weight_kept_percent": 100, "on_the_dopant_percent": 1.7}, "valence_edge": {"shift_eV": -0.041, "weight_kept_percent": 97, "on_the_dopant_percent": 0.6}, "gap_between_the_cell's_filled_and_empty_bands_at_the_k_points_run_eV": 1.65, "conduction_band_at_the_level_that_one_electron_for_each_dopant_would_reach": {"slope_over_the_undoped_band's": 0.98, "at_each_pair_of_k_points": [0.97, 0.98, 0.98, 0.98], "with_only_the_seven_nearest_put_down_to_the_array": 0.97, "with_the_array's_own_slowing": 0.96, "weight_kept_percent": 96, "on_the_dopant_percent": 1.8, "mostly_in_its_shell": "s", "on_the_replaced_atom_when_undoped_percent": 3.6}, "scattering_potential_for_electrons_eV_ang3": 8.0}, "agreement": "The methods agree on the number of free carriers. At the undoped lattice the gap widens in HSE06, r²SCAN, TASK and LAK."}, "run_times": ["PBEsol relaxation of a doped cell in VASP, 6 runs (64 atoms): 216 to 480 s each on 8 vCPUs (AMD EPYC).", "r²SCAN relaxation of a doped cell in VASP (64 atoms): 665 s on 16 vCPUs (AMD EPYC).", "r²SCAN relaxation of a doped cell in VASP (64 atoms): 2,167 s on 32 vCPUs (AMD EPYC).", "r²SCAN relaxation of a doped cell in VASP (32 atoms): 425 s on 8 vCPUs (AMD EPYC).", "r²SCAN stress of the doped cell in VASP (32 atoms): 611 s on 16 vCPUs (AMD EPYC).", "r²SCAN stress of the undoped cell in VASP (32 atoms): 750 s on 16 vCPUs (AMD EPYC).", "r²SCAN bands of the doped cell in VASP (32 atoms): 657 s on 16 vCPUs (AMD EPYC).", "r²SCAN bands of the undoped cell in VASP (32 atoms): 580 s on 16 vCPUs (Intel Xeon).", "TASK bands of the doped cell in VASP (32 atoms): 565 s on 16 vCPUs (AMD EPYC).", "TASK bands of the undoped cell in VASP (32 atoms): 611 s on 16 vCPUs (AMD EPYC).", "LAK bands of the doped cell in VASP (32 atoms): 669 s on 16 vCPUs (AMD EPYC).", "LAK bands of the undoped cell in VASP (32 atoms): 669 s on 16 vCPUs (AMD EPYC).", "HSE06 bands of the doped cell in VASP (32 atoms): 1,342 s on 32 vCPUs (AMD EPYC).", "HSE06 bands of the undoped cell in VASP (32 atoms): 1,481 s on 32 vCPUs (AMD EPYC)."]}